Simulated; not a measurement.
{"formula": "Na2NdPmTe4", "space_group": "P2/m", "property": "refractive index and optical absorption", "method": {"name": "r²SCAN+rVV10 by independent particles, moved to HSE06's gap, without excitons, local fields, phonons or spin–orbit coupling", "program": "our DFT code", "known_error": "We have no test with 4f electrons held in the core, and in our tests on 54 other crystals with direct gaps over 1.2 eV, it missed the refractive index measured below the gap by 3% on average."}, "notes": ["If p, d or f levels of Te form a band edge, spin–orbit coupling mixes them, which can brighten a weak or forbidden transition, though not one that parity forbids. The 4f electrons of Nd and Pm are held in the core, so every transition from or to them is missing, and the real crystal can absorb light below these onsets.", "The onsets share the error of HSE06's gap. In our tests on six semiconductors with 4f electrons in the core, HSE06's gap was narrower than the measured one, mostly an edge of absorption, by 0.35 eV on average and by up to 0.6.", "The remaining notes are on the crystal's structure and ground state.", "Nd and Pm are calculated as trivalent, with their 4f electrons held in the core, so those moments and levels are left out. Their PAW files are pslibrary's, regenerated with an added f projector that was set by agreement with VASP.", "The gap in r²SCAN+rVV10 is typically 20 to 30% too narrow, by our tests.", "With spin–orbit coupling a gap in r²SCAN+rVV10 is usually too narrow, so it needn't be nearer the real one than the gap without.", "The ground state's values with spin–orbit coupling are our DFT code's without it, plus the changes that VASP finds in r²SCAN, since our DFT code can't add it with our PAW files that hold 4f electrons in the core."], "caution": "Some of these results are doubtful; see the notes after them.", "values": {"refractive_index_at_long_wavelengths": 2.66, "electronic_permittivity": 7.06, "refractive_index_at_589_nm": 3.07, "refractive_index_at_589_nm_by_polarisation": {"perpendicular to the ab plane": 2.84, "along b": 3.18, "along a": 3.18}, "birefringence_at_long_wavelengths": 0.175, "birefringence_at_589_nm": 0.337, "abbe_number": null, "onset_of_direct_absorption_at_1_per_μm_eV": 2.65, "onset_above_band_gap_eV": 0.94, "onset_of_direct_absorption_at_10_per_μm_eV": 2.71, "direct_absorption_at_589_nm_per_μm": 0, "efficiency_of_an_ideal_solar_cell_0.5_μm_thick_by_direct_absorption_percent": 5.9}, "structure": {"cell": {"a": 7.798, "b": 4.503, "c": 7.878, "beta": 109.26}, "sites": [["Na", "1a", 0, 0, 0], ["Na", "1e", 0.5, 0.5, 0], ["Nd", "1f", 0, 0.5, 0.5], ["Pm", "1g", 0.5, 0, 0.5], ["Te", "2m", 0.249, 0, 0.7428], ["Te", "2n", 0.2541, 0.5, 0.2581]], "relaxed_in": "r²SCAN+rVV10", "starting_structure": "a calculated one from the Alexandria database"}, "ground_state": {"method": "r²SCAN+rVV10", "program": "our DFT code", "energy_above_hull_meV_per_atom": 0, "magnetic_order_without_4f_moments": "none"}, "notes_on_the_results": {"notes": ["Every transition is moved up by 0.34 eV, which makes the least direct gap 1.71 eV, as in HSE06. That is also its band gap.", "The transition across r²SCAN+rVV10's least direct gap, at Γ, is forbidden or nearly so: its Kane energy 2|p|²/m is under 0.01 eV. The first transition at that point whose mean Kane energy is 1 eV or more lies 1.00 eV higher.", "Direct absorption that is under 1 per μm, but can still matter in a thick piece, begins at the least direct gap of 1.71 eV.", "The polarisations' onsets lie close together: their spread, from where one reaches 1 per μm to where all do, is 0.04 eV.", "Up to 9 eV, the mean ε₂, smoothed by 0.1 eV, has peaks of 15 at 3.0 eV and 11 at 5.1 eV.", "The mean index rises by 0.6767 from 656 to 486 nm, for an Abbe number of 3.1, which doesn't count, since the crystal absorbs at or near those wavelengths.", "Sunlight (AM1.5G) offers 22.3 mA/cm² above the band gap of 1.71 eV, of which a film 500 nm thick on a mirror, with no reflection at its front, absorbs 4.7. With only the radiative loss of a perfect absorber with that gap, a film's efficiency would be 5.9%.", "Spin–orbit coupling, which is left out, narrows the least direct gap by an estimated 0.29 eV, and may move the onsets by as much.", "The remaining notes are on the crystal's structure and ground state.", "The ground state's band edges weren't searched for again with spin–orbit coupling, so its gap with that may be too wide."]}, "run_times": {"this_property": ["Our DFT code, HSE06 single point with band energies (8 atoms, 54 k-points, bands at 4 k-points): 6.0 min on 16 vCPUs (Intel Xeon).", "Our DFT code, r²SCAN+rVV10 single point with independent-particle optics (8 atoms, 54 k-points, 108 bands, k·p interpolation between the k-points): 84 s on 4 vCPUs (Intel Xeon).", "Our DFT code, r²SCAN+rVV10 single point with independent-particle optics (8 atoms, 54 k-points, 1 k-point for the optics, 24 empty bands): 35 s on 4 vCPUs (Intel Xeon).", "Together these used 1.7 vCPU-hours."]}}